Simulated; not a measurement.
{"formula": "CuGaAl", "space_group": "P4_2/mmc", "property": "optical response and colour of a metal", "method": {"name": "r²SCAN", "program": "dft", "known_error": "In our tests on 21 metals, its reflectance near 633 nm missed the measured one by 4 percentage points in the median, but by 19 to 28 in copper, TiN and AuAl₂, and in an earlier test by 38 in VN."}, "notes": ["The spectrum is that of independent particles, without local fields or spin–orbit coupling. The free electrons' damping isn't calculated, but taken as 0.1 eV. The transitions between bands are smeared by 0.1 eV, and their lifetimes, which would smooth peaks and dips, are left out.", "A reflectance is a flat surface's at normal incidence, and the colour is that of its mirror reflection in daylight. They and ε are means over polarisations. The film is free-standing and has that mean ε, and the sunlight is AM1.5G. The sphere is far smaller than the wavelength, and a value for a range is a mean over photon energy. The dip is the lowest clear local minimum from 390 to 750 nm, and its place is only rough.", "r²SCAN puts the filled d bands of Cu too high, so any transitions from them begin too low, in a true metal by some tenths of an eV.", "The lowest plasmon is taken as the first energy at which ε₁ rises through zero with an ε₂ under 2, or under 5 if that zero is sharp. The strongest peak of energy loss can lie far higher. Over 8 eV ε₁ often grazes zero, so the plasmon can be many eV wide, and another zero could have counted. Its energy hasn't been tested against measurement."], "structure": {"cell": {"a": 4.031, "c": 5.785}, "sites": [["Cu", "2c", 0, 0.5, 0], ["Ga", "2e", 0, 0, 0.25], ["Al", "2f", 0.5, 0.5, 0.25]], "relaxed_in": "r²SCAN", "starting_structure": "a calculated one from the Open Quantum Materials Database"}, "values": {"unscreened_plasma_energy_of_free_electrons_eV": 8.26, "least_unscreened_plasma_energy_over_polarisations_eV": 8.02, "polarisation_of_plasmon_and_onset": "none, as they are those of the mean ε", "lowest_plasmon_eV": 15.06, "interband_onset_eV": null, "reflectance_percent": {"450 nm": 71, "550 nm": 61, "633 nm": 47, "650 nm": 45}, "permittivity_at_633_nm": {"ε1": 5.1, "ε2": 17}, "dip_in_reflectance": {"wavelength_nm": 650, "reflectance_percent": 45}, "interband_ε2": {"0.5 eV": 56, "0.75 eV": 24, "1 eV": 11, "1.25 eV": 8.9, "1.5 eV": 9.5, "2 eV": 20, "3 eV": 14, "5 eV": 5.7}, "colour_CIELAB": {"L*": 82, "a*": -5, "b*": -9, "C*": 10}, "sunlight_absorbed_by_an_opaque_piece_percent": 27, "daylight_through_a_10_nm_film_percent": 16, "width_of_hyperbolic_range_eV": 0.0, "absorption_of_a_small_sphere_in_water_um2_per_um3": {"400 to 700 nm": 12, "700 to 1350 nm": 4.7}, "mean_interband_ε2_from_800_to_2500_nm": 18}, "ground_state": {"method": "r²SCAN", "program": "dft", "energy_above_hull_meV_per_atom": 10, "magnetic_order": "none"}, "notes_on_the_results": {"notes": ["The free electrons' plasma energy is 8.26 eV (8.4 across c and 8.0 along c). The mean ε₁ first rises through zero at 1.86 eV, but with an ε₂ of 12 that is too damped to count as a plasmon. The lowest zero that is sharp, or has little loss, is the plasmon at 15.06 eV.", "Up to 8 eV, the mean ε₂ of the transitions between bands has a local peak of 27 at 2.3 eV. It is already over 1 at 0.3 eV, the lowest energy that is looked at, so no onset is given. A clear window, in which it stays under 1 just above the plasmon, is looked for only where the plasmon lies under 5 eV.", "At 633 nm, depending on the polarisation, it reflects 46% across c and 50% along c, a contrast of 4 points.", "Between 0.5 and 5 eV, a small sphere of it in water absorbs with its most prominent peak at 1.80 eV, where its cross-section for each volume is 17 μm² per μm³ and ε is −3.6 + 11i. By 5 eV that cross-section has risen further, to 79. The sphere's plasmon needs ε₁ near −3.5 and a small ε₂.", "From 2.12 eV to 2.18 eV, ε₁ is negative for one polarisation and positive for another. But to count as hyperbolic it has to be larger in size than ε₂ in both, and no such range is 0.05 eV wide. Within that stretch it comes nearest at 2.14 eV, where ε is 1.7 + 26i across c and −3.2 + 36i along c.", "The remaining notes are on the crystal's structure and ground state.", "The crystal lies 10 meV per atom above another structure of this formula, one from Alexandria in space group F-43m."]}, "run_times": {"this_property": ["r²SCAN single point with independent-particle optics (6 atoms, 640 k-points, 320-point k-mesh for the optics, 66 bands, k·p interpolation between the k-points): 59 s on 4 vCPUs (Intel Xeon)."]}}